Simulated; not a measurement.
{"step": "SiFN(CH3)2* → N(CH3)2* + SiF*", "face": "HfSi(210)", "about": "Part of a network of reactions for the thermal atomic layer deposition of HfSi on itself. The slab was cut from the crystal at rev-vdW-DF2's lattice (a = 6.878, b = 3.778, c = 5.234 Å), and is 6.0 Å thick, with its lowest 42% of atoms held and Si outermost. In rev-vdW-DF2 it had the lowest surface energy of 39 endings of 9 low-index faces that aren't polar, each in its smallest cell, at chemical potentials midway between those of the film's equilibria with its two neighbouring solids. In rev-vdW-DF2's tests of this slab with Cl, CO and an adatom, a finer k-mesh than the energies' moved an energy of adsorption by up to 0.004 eV (0.2%), a wider cell (where the site was the same) by 0.009 eV (0.5%), and more held layers by 0.07 eV (4.1%), where the percentages are of those energies' mean size.", "method": "Plane-wave PAW DFT in our DFT code. rev-vdW-DF2 made the structures and vibrations, from starts that learned potentials proposed, and r²SCAN+rVV10, optB88-vdW and RPBE are single points on those structures. optB88-vdW is close kin to rev-vdW-DF2, so their agreement shows little, and RPBE has no dispersion, so it binds large fragments too weakly. A star marks what is adsorbed. Each fragment is alone in its cell on a clean face, where a film that grows is crowded and rough. Energies are electronic, with no zero-point energy unless they say so. The slab is Hf24Si24, with its lowest 20 atoms held, in a cell of 1.07 nm² by 22.5 Å, with a dipole correction. Its k-mesh is 2×2 shifted for structures and 3×3 for energies, which are extrapolated from a Gaussian smearing of 0.2 eV. Each energy had a search for lower electronic states. rev-vdW-DF2's also tested for a magnet, and the other methods have spin only where it found one. Wavenumbers are with the slab held still, so by the reduced mass the stretch of a bond to one of its atoms is too low, by up to about half where that atom is much the lighter. Reactants and products are each at their lowest found, and apart, from runs that aren't among those timed here. Atoms count as bonded within 1.22 times the sum of their covalent radii plus 0.1 Å, and hollows of different stacking aren't told apart.", "search": "The learned potential PET-MAD began 18 scans and 40 guesses with the bonds half made, and refined the lowest, which it also tried at 24 other places. Another learned potential climbed from 32 copies of the lowest tops. DFT tried 3 of the lowest paths, and a lower one may exist. Moves between sites and conformers are taken to be faster than the step. One calculator jumped between all these structures, which is the likely cause of any warning on its trajectory's energy.", "known_errors": ["Against 15 barriers of small molecules on Ru, Rh, Ir and NiAl, derived from measurements (three are those of functionals that match molecular beams, one of them RPBE), the mean absolute error was 0.41 eV (46% of the mean size) in rev-vdW-DF2, 0.50 (55%) in r²SCAN+rVV10, 0.35 (39%) in optB88-vdW and 0.16 (18%) in RPBE. On average rev-vdW-DF2 put the 7 from the gas 0.56 eV (77%) too low, the 5 splittings on the surface 0.29 eV (31%) too low and the 3 recombinations 0.28 eV (22%) too high. In rev-vdW-DF2, 29 differences between them of over 0.2 eV (0.87 on average) were 58% off, and 86% had the right sign. So rev-vdW-DF2 missed our pass mark (0.2 eV and 25%, with differences under 50% off and 85% right in sign). RPBE met it. Trends between faces are barely tested. No measured case had a halogen, a precursor or a large ligand, or was on Mo or a silicide.", "A random 162 steps were searched again on PET-MAD alone, about three times as hard and from another seed. In rev-vdW-DF2 its top was over 0.1 eV lower (about 14% of a typical barrier) in 24, and that much higher in 11. Only 10 of the lower ones were converged saddles that lead to the products, and those were at most 0.5 eV lower.", "As a test of the program alone, VASP made r²SCAN+rVV10 single points on the same structures for 1099 steps of smaller fragments without spin. Its barriers differed from our DFT code's by a mean 0.004 eV (0.6% of their mean size), and by at most 0.03."], "outcome": "The top is a saddle that was converged on DFT's forces, with a negative curvature along its mode. DFT relaxations from its two sides gave the structures before and after it. Those could stop at 0.05 eV/Å, so either may be a shelf and no true minimum.", "top_above_the_reactants_eV": {"r²SCAN+rVV10": 1.23, "RPBE": 0.98}, "reaction_energy_eV": {"rev-vdW-DF2": 0.81, "r²SCAN+rVV10": 1.02, "optB88-vdW": 0.74, "RPBE": 0.73, "range": "0.29 eV, 35% of their mean size (0.28 eV without RPBE)", "signs": "agree"}, "rates": {"about": "By transition-state theory, at kT/h over the highest in free energy of the top and the two sides, with no tunnelling, diffusion or count of equivalent paths. Where two fragments meet, a constant is per site, and is to be multiplied by both coverages. The adsorbate's atoms vibrate harmonically on a rigid slab, with imaginary modes and those under 50 cm⁻¹ raised to that, which understates the entropy of what is loosely bound.", "°C": [200, 300, 400], "forward": {"rev-vdW-DF2_zero_point_change_to_the_top_eV": -0.08, "rev-vdW-DF2_prefactor_over_the_top_at_300_°C_per_s": "1.4e+14", "log10_rate_constant_per_s": {"rev-vdW-DF2": [3.1, 5.1, 6.5], "r²SCAN+rVV10": [1.8, 4.0, 5.6], "optB88-vdW": [3.0, 5.0, 6.4], "RPBE": [4.4, 6.2, 7.4], "range": [2.6, 2.2, 1.8], "range_without_RPBE": [1.3, 1.1, 0.9]}}, "backward": {"rev-vdW-DF2_zero_point_change_to_the_top_eV": 0.0, "rev-vdW-DF2_prefactor_over_the_top_at_300_°C_per_s": "1.2e+13", "log10_rate_constant_per_s": {"rev-vdW-DF2": [9.9, 10.5, 10.9], "r²SCAN+rVV10": [10.8, 11.2, 11.5], "optB88-vdW": [9.1, 9.8, 10.3], "RPBE": [10.4, 10.9, 11.2], "range": [1.7, 1.4, 1.2], "range_without_RPBE": [1.7, 1.4, 1.2]}}}, "in_rev-vdW-DF2": {"apart": {"SiFN(CH3)2*": "N to 1 Hf; Si to 2 Hf and 1 Si", "N(CH3)2*": "N to 1 Hf", "SiF*": "F to 1 Hf; Si to 2 Hf and 1 Si"}, "along_the_path": {"before": {"parting_N5–Si10_Å": 1.85, "bonded": "N to 1 Hf; Si to 2 Hf and 1 Si"}, "top": {"eV_against_the_top_on_the_structures_mesh": 0.0, "parting_N5–Si10_Å": 3.96, "bonded": "N to 1 Hf; Si to 2 Hf and 2 Si"}, "after": {"eV_against_the_top_on_the_structures_mesh": -0.12, "parting_N5–Si10_Å": 4.54, "bonded": "N to 1 Hf; Si to 4 Hf and 2 Si"}}, "at_the_top": {"bonds_to_the_slab_Å": {"N5–Hf(s)": [2.05], "Si10–Si(s)": [2.45, 2.48], "Si10–Hf(s)": [2.66, 2.97]}, "own_bonds_Å": {"C1–N5": 1.45, "N5–C6": 1.46, "Si10–F11": 1.63}, "bader_charge_e": -0.82, "bader_charges_e": {"C1": 0.34, "N5": -1.14, "C6": 0.33, "Si10": 0.53, "F11": -0.88}, "work_function_eV": {"clean": 4.4, "with_it": 4.39}, "d_band_centre_of_the_bonded_atoms_when_clean_eV": 1.4, "largest_move_of_a_slab_atom_Å": 0.33, "wavenumbers_cm-1": "20 50 61 64 71 112 148 168 194 215 226 266 331 504 797 933 1033 1048 1102 1123 1223 1380 1403 1409 1424 1426 1446 2848 2862 2899 2911 2978 3005", "structure_Å": "C1 0.00 0.00 2.77; H2 0.75 0.64 3.29; H3 -0.65 0.65 2.17; H4 -0.62 -0.49 3.54; N5 0.66 -0.99 1.93; C6 1.46 -1.90 2.74; H7 2.25 -1.35 3.30; H8 1.96 -2.66 2.12; H9 0.83 -2.43 3.48; Si10 2.95 2.15 1.22; F11 3.77 2.04 2.62; Hf(s) 0.58 -1.13 -0.11; Si(s) 4.04 2.09 -0.98; Hf(s) 1.26 2.18 -0.84; Hf(s) 3.34 4.61 -0.40; Si(s) 3.09 0.00 -0.01"}}, "doubts": ["Some of these results are doubtful; see the notes after them."], "notes_on_the_results": {"doubts": ["On a rigid slab the saddle has no imaginary mode, so its lowest one is left out of the rates."]}, "run_times": ["a search for a fragment's poses with the learned potential PET-MAD (59 atoms): 338 s on 16 vCPUs (AMD EPYC).", "a search for a step's saddles with the learned potential PET-MAD (59 atoms): 577 s on 16 vCPUs (AMD EPYC).", "rev-vdW-DF2 search for a saddle and its ends in our DFT code, with the learned potential PET-MAD choosing the steps, 2 runs (59 atoms): 145 to 1,951 s each on 16 vCPUs (Intel Xeon).", "rev-vdW-DF2 relaxation of a slab in our DFT code (48 atoms): 69 s on 16 vCPUs (Intel Xeon).", "rev-vdW-DF2 single point on a slab in our DFT code, with a search for lower electronic states, 3 runs (48 to 59 atoms): 25 to 471 s each on 16 vCPUs (Intel Xeon).", "r²SCAN+rVV10 single point on a slab in our DFT code, with a search for lower electronic states, 2 runs (48 to 59 atoms): 90 to 118 s each on 16 vCPUs (AMD EPYC, Intel Xeon).", "optB88-vdW single point on a slab in our DFT code, with a search for lower electronic states, 2 runs (48 to 59 atoms): 50 to 60 s each on 16 vCPUs (AMD EPYC).", "RPBE single point on a slab in our DFT code, with a search for lower electronic states, 2 runs (48 to 59 atoms): 24 to 43 s each on 16 vCPUs (AMD EPYC).", "searches for saddles and their ends with a learned potential, and not DFT (59 atoms): 28 s on one shared H100.", "rev-vdW-DF2 force constants of an adsorbate by finite differences in our DFT code, 2 runs (59 atoms): 359 to 500 s each on 16 vCPUs (AMD EPYC)."]}